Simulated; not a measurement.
{"formula": "KMo3O9", "space_group": "C2/m", "property": "an insulator's quasiparticle gap, as photoemission measures it", "method": {"name": "a repeat of G₀W₀, starting from the crystal as relaxed in r²SCAN", "program": "VASP 6.6.1", "settings": {"start": "r²SCAN"}, "as_run": ["G₀W₀ was repeated only on a coarser k-mesh and with the smaller bases, with no estimate of the repeat's own error. The corrections for finer meshes and for the largest basis are our DFT code's in both results, and are unchecked."], "by_quantity": ["band gap, least direct gap: G₀W₀ from r²SCAN"], "the_first_calculation_in_general": "One step of many-body perturbation theory corrects a starting functional's band edges for screened exchange and correlation. Excitons, phonons and spin–orbit coupling, which usually lower absorption edges, are left out. Started from r²SCAN it averaged 0.1 eV above 24 simple solids' measured gaps, and started from HSE06 0.3, scattering by 0.2. From r²SCAN, shallow filled d levels left gaps too narrow, by 1.4 eV in CuCl and 0.5 in ZnO, probably partly because our basis is incomplete. Our DFT code calculates the quasiparticle levels. Our own scripts extrapolate them in plane waves and k-points, interpolate the corrections onto the crystal's denser bands, and for heavy atoms may estimate spin–orbit coupling from its effect in r²SCAN."}, "caution": "Some of these results are doubtful; see the notes after them.", "structure": {"cell": {"a": 14.605, "b": 7.658, "c": 6.397, "beta": 92.57}, "sites": [["K", "4i", 0.1896, 0, 0.8379], ["Mo", "4i", 0.3765, 0, 0.3617], ["Mo", "8j", 0.0602, 0.2402, 0.2663], ["O", "4g", 0, 0.2408, 0], ["O", "4i", 0.0384, 0, 0.2955], ["O", "4i", 0.2755, 0, 0.4841], ["O", "4i", 0.3481, 0, 0.1012], ["O", "4i", 0.461, 0, 0.6951], ["O", "8j", 0.0829, 0.2632, 0.5865], ["O", "8j", 0.17, 0.2373, 0.1988]], "relaxed_in": "r²SCAN", "starting_structure": "a measured one from the Crystallography Open Database"}, "values": {"band_gap_by_G₀W₀_from_r²SCAN_in_eV": 1.35, "least_direct_gap_by_G₀W₀_from_r²SCAN_in_eV": 1.42, "excess_of_the_least_direct_gap_over_the_band_gap_by_G₀W₀_from_r²SCAN_in_eV": 0.07}, "notes_on_the_results": {"notes": ["VASP repeated G₀W₀ from r²SCAN on the ground state's structure, with its own PAW files, on 2 k-points. A band edge lies off that mesh, so the two codes are taken to differ there as they do on it. VASP also repeated the runs that extrapolate the basis, up to a cutoff of 165 eV in the screening, on a coarse mesh. The corrections for finer meshes and higher cutoffs are our DFT code's.", "Band gap by G₀W₀: 1.35 eV with VASP's runs in place of those of our DFT code, against 1.39 from our DFT code alone. The least direct gap is 1.42 eV, against 1.46.", "G₀W₀ was repeated only on a coarser k-mesh and with the smaller bases, with no estimate of the repeat's own error. The corrections for finer meshes and for the largest basis are our DFT code's in both results, and are unchecked."]}, "run_times": {"this_calculation": ["VASP, G₀W₀@r²SCAN quasiparticle energies with their ground state, 2 runs (26 atoms, 2 k-points): 9.4 min (976 bands, 105 eV screening cutoff) and 12 min (912 bands, 100 eV screening cutoff) on 16 vCPUs (AMD EPYC).", "VASP, G₀W₀@r²SCAN quasiparticle energies with their ground state (26 atoms, 2 k-points, 1,800 bands, 165 eV screening cutoff): 49 min on 60 vCPUs (AMD EPYC).", "Together these used 54 vCPU-hours."]}}